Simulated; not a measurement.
{"formula": "CaMg2OsH8", "space_group": "P-3m1", "property": "effective masses", "method": {"name": "r²SCAN without spin–orbit coupling or phonons, as the bare bands' conductivity masses, averaged over each edge's carriers at 300 K", "program": "The DFT code and BoltzTraP2 26.3.1", "known_error": "We have no test on the edges of a gap that may lie between d levels, whose masses depend strongly on the functional."}, "notes": ["A carrier's mass is the harmonic mean over directions.", "The distance to the next band is the least at one k-point, among the states within 0.1 eV of the edge.", "Spin–orbit coupling on its heavy atoms can change the masses markedly.", "The remaining notes are on the crystal's structure and ground state.", "The gap in r²SCAN is typically 20 to 30% too narrow, by our tests."], "values": {"electron_mass_mₑ": 0.8, "electron_masses_by_direction_mₑ": {"in the ab plane": 0.85, "along c": 0.71}, "electron_density_of_states_mass_mₑ": 1.7, "effective_density_of_conduction_states_at_300_K_per_cm3": 5.6e+19, "conduction_bottom_at": "M", "distance_to_the_next_conduction_band_eV": 0.96, "hole_mass_mₑ": 1.4, "hole_masses_by_direction_mₑ": {"in the ab plane": 0.97, "along c": 19}, "hole_density_of_states_mass_mₑ": 3.0, "effective_density_of_valence_states_at_300_K_per_cm3": 1.3e+20, "valence_top_at": "Γ", "distance_to_the_next_valence_band_eV": 0.72}, "structure": {"cell": {"a": 4.605, "c": 6.298}, "sites": [["Ca", "1a", 0, 0, 0], ["Mg", "2d", "1/3", "2/3", 0.3631], ["Os", "1b", 0, 0, 0.5], ["H", "2d", "1/3", "2/3", 0.0635], ["H", "6i", 0.1683, 0.8317, 0.6632]], "relaxed_in": "r²SCAN", "starting_structure": "a calculated one, made by putting other elements into a structure from the Materials Project or the Crystallography Open Database and relaxing it with the learned potential PET-OMat"}, "ground_state": {"method": "r²SCAN", "program": "dft", "energy_above_hull_meV_per_atom": 14, "magnetic_order": "none"}, "run_times": {"this_property": ["r²SCAN single point with band energies, 2 runs (12 atoms, 100 k-points): 4 s (bands at 1 k-point) and 7 s (bands at 62 k-points) on 4 vCPUs (Intel Xeon).", "r²SCAN single point with band energies, 4 runs (12 atoms, 100 k-points): from 3 s (bands at 252 k-points) to 4 s (bands at 320 k-points) on 16 vCPUs (Intel Xeon), summing to 15 s.", "BoltzTraP2, band interpolation and Boltzmann transport (12 atoms, 3 bands, 517 irreducible k-points): 6 s on 4 vCPUs (Intel Xeon).", "Together these used 5.1 vCPU-minutes."]}}